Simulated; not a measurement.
{"formula": "Tb2CuGe4O12", "space_group": "P-1", "property": "electric field gradients and quadrupole couplings", "method": {"name": "r²SCAN+U (U = 3 eV on Cu)", "program": "our DFT code", "known_error": "In our tests on 74 crystals, none a known magnet or with a U, 83 quadrupole couplings lay typically 10% from the measured ones, but small ones can be far off, and in four salts with nearly degenerate d orbitals Fe's Mössbauer splittings were mostly 1.6 to 3 times too large."}, "notes": ["The gradients are for atoms at rest. Vzz is the tensor's principal value of largest size. A coupling is the size of eQVzz/h, for the isotope's tabulated quadrupole moment Q (Stone, IAEA, INDC(NDS)-0833, 2021). A site's number counts its element's sites in the structure's order.", "The gradients are those of the magnetic state, whose order, uneven filling of the orbitals or slight distortion can give a site a gradient or an asymmetry that the structure's symmetry forbids. Where it makes a site's atoms differ, the largest is given. An NQR line leaves out the hyperfine field of that order, which would split it.", "Any hyperfine field from the 4f moments of Tb is left out.", "The remaining notes are on the crystal's structure and ground state.", "Tb is calculated as trivalent, with its 4f electrons held in the core, so their moment and levels are left out. Its PAW file is pslibrary's, regenerated with an added f projector that was set by agreement with VASP.", "Tb's filled 4f level can really lie above the anions' bands, and narrow the gap greatly.", "In our tests on ten oxides and oxychlorides of divalent Cu, the gap in r²SCAN with a U missed measured ones by 0.4 eV on average, and was from 1.0 too narrow to 0.4 too wide.", "r²SCAN+U can choose the wrong magnetic order, or give one to a crystal that really has none."], "caution": "Some of these results are doubtful; see the notes after them.", "structure": {"cell": {"a": 4.921, "b": 7.226, "c": 7.945, "alpha": 66.39, "beta": 87.16, "gamma": 77.47}, "sites": [["Tb", "2i", 0.0479, 0.7684, 0.4539], ["Cu", "1a", 0, 0, 0], ["Ge", "2i", 0.4211, 0.3819, 0.7958], ["Ge", "2i", 0.4612, 0.1671, 0.2216], ["O", "2i", 0.2201, 0.4215, 0.6071], ["O", "2i", 0.2296, 0.0653, 0.3876], ["O", "2i", 0.2472, 1.006, 0.7977], ["O", "2i", 0.2522, 0.7732, 0.1913], ["O", "2i", 0.2658, 0.3016, 0.0099], ["O", "2i", 0.4151, 0.6537, 0.7168]], "relaxed_in": "r²SCAN+U (U = 3 eV on Cu)", "starting_structure": "a measured one from the Crystallography Open Database"}, "values": {"sites": {"Tb": {"Vzz_1e21_V_per_m2": null}, "Cu": {"Vzz_1e21_V_per_m2": -15.0, "asymmetry": 0.02, "Vzz_axis": "at 88° to its shortest bond (to O)", "isotope": "63Cu", "quadrupole_coupling_size_MHz": 79.9, "highest_NQR_line_MHz": 40.0}, "Ge1": {"Vzz_1e21_V_per_m2": 8.88, "asymmetry": 0.75, "isotope": "73Ge", "quadrupole_coupling_size_MHz": 42.1, "highest_NQR_line_MHz": 6.69}, "Ge2": {"Vzz_1e21_V_per_m2": -7.03, "asymmetry": 0.51, "isotope": "73Ge", "quadrupole_coupling_size_MHz": 33.3, "highest_NQR_line_MHz": 5.43}, "O1": {"Vzz_1e21_V_per_m2": 9.06, "asymmetry": 0.19, "isotope": "17O", "quadrupole_coupling_size_MHz": 5.61, "highest_NQR_line_MHz": 1.67}, "O2": {"Vzz_1e21_V_per_m2": 9.9, "asymmetry": 0.24, "isotope": "17O", "quadrupole_coupling_size_MHz": 6.13, "highest_NQR_line_MHz": 1.82}, "O3": {"Vzz_1e21_V_per_m2": 10.6, "asymmetry": 0.48, "isotope": "17O", "quadrupole_coupling_size_MHz": 6.58, "highest_NQR_line_MHz": 1.9}, "O4": {"Vzz_1e21_V_per_m2": 10.5, "asymmetry": 0.35, "isotope": "17O", "quadrupole_coupling_size_MHz": 6.48, "highest_NQR_line_MHz": 1.9}, "O5": {"Vzz_1e21_V_per_m2": 10.9, "asymmetry": 0.65, "isotope": "17O", "quadrupole_coupling_size_MHz": 6.73, "highest_NQR_line_MHz": 1.89}, "O6": {"Vzz_1e21_V_per_m2": 10.9, "asymmetry": 0.61, "isotope": "17O", "quadrupole_coupling_size_MHz": 6.73, "highest_NQR_line_MHz": 1.9}}}, "ground_state": {"method": "r²SCAN+U", "program": "our DFT code", "energy_above_hull_meV_per_atom": 20, "magnetic_order_without_4f_moments": "ferromagnetic", "kind_of_order_is_decided_in_this_method": false}, "notes_on_the_results": {"notes": ["In 10²¹ V/m², Vzz comes out as −15.9 (asymmetry 0.89) at Tb. That isn't given as a value, since the 4f electrons are frozen as a round shell, which leaves out their own gradient.", "By Löwdin's projections, Cu's d orbitals hold 9.23 electrons, and dxy + dx²−y² − (dxz + dyz)/2 − dz² is −0.69, with z along the axis of Vzz. These counts move charge from anions to cations, so they compare only between sites with like neighbours, and to about 0.03 electron. A positive imbalance makes Vzz more positive, but uneven p orbitals, which aren't counted, often outweigh it.", "Where the asymmetry is near 1, Vzz's sign and axis say little.", "The remaining notes are on the crystal's structure and ground state.", "The magnetic order is undecided, since the lowest states are too close to rank with confidence.", "The gap depends on the order: in r²SCAN+U and on the same k-points, another state, with opposed spins and no net moment, has a gap that is 0.13 eV wider.", "The electrons with a U may settle in several states, and this is the lowest that a search found in this cell."]}, "run_times": {"this_property": ["Our DFT code, r²SCAN+U single point with electric field gradients (19 atoms, 160 k-points, spin-polarised): 40 s on 16 vCPUs (AMD EPYC).", "Our DFT code, r²SCAN+U single point (19 atoms, 160 k-points, spin-polarised): 61 s on 16 vCPUs (AMD EPYC).", "Together these used 27 vCPU-minutes."]}}